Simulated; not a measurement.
{"formula": "Ba2Zn2As2O", "space_group": "C2/m", "property": "dielectric response", "method": {"name": "r²SCAN perturbation theory, at 0 K", "program": "dft", "known_error": "In our tests against measurements, in r²SCAN, electronic permittivities of main-group and closed-shell compounds were typically 4% too high (65 crystals), and static ones from 20 to 40 were 16% off (20, mostly measured at room temperature)."}, "notes": ["In our tests on crystals that have gaps under 1.5 eV and no Pb or Bi, the electronic permittivity was up to 40% off.", "The indices and the reflectance, at normal incidence, hold well below the gap and above the vibrations, and the polarisability is by Clausius and Mossotti's relation. A single permittivity is a mean over directions, and the single index and the reflectance follow from the mean electronic permittivity. The principal indices are listed lowest first, and the birefringence is their spread.", "Tensors have x along a and y in the plane of a and b, and a Born tensor is that of the atom at its site's listed position, with a row for each direction of the field.", "The listed frequencies are harmonic, at Γ and transverse, with each degenerate set given once. Stability away from Γ wasn't calculated.", "The remaining notes are on the crystal's structure and ground state.", "The gap of an oxide of Zn, Cd, In or tetravalent Sn in r²SCAN is often half the real one."], "caution": "Some of these results are doubtful; see the notes after them.", "structure": {"cell": {"a": 12.228, "b": 4.127, "c": 7.495, "beta": 122.56}, "sites": [["Ba", "4i", 0.4558, 0, 0.7148], ["Zn", "4i", 0.1906, 0, 0.081], ["As", "4i", 0.1907, 0, 0.7293], ["O", "2a", 0, 0, 0]], "relaxed_in": "r²SCAN", "starting_structure": "a calculated one, made by putting other elements into a structure from the Materials Project or the Crystallography Open Database and relaxing it with the learned potential PET-OMat"}, "values": {"static_permittivity": 22.6, "electronic_permittivity": 8.38, "ionic_permittivity": 14.2, "refractive_index": 2.9, "principal_refractive_indices": [2.733, 2.871, 3.072], "birefringence": 0.339, "reflectance_below_the_gap": 0.237, "electronic_polarisability_Å3_per_formula_unit": 27.1, "static_permittivity_tensor": [[19.7, 0, -3.1], [0, 23.7, 0], [-3.1, 0, 24.4]], "electronic_permittivity_tensor": [[7.55, 0, -0.24], [0, 9.44, 0], [-0.24, 0, 8.16]], "born_charges_e": [{"site": "Ba", "mean": 2.87, "tensor": [[2.99, 0, -0.06], [0, 2.69, 0], [-0.08, 0, 2.93]]}, {"site": "Zn", "mean": 1.86, "tensor": [[1.86, 0, -0.08], [0, 2.27, 0], [-0.21, 0, 1.45]]}, {"site": "As", "mean": -3.03, "tensor": [[-2.49, 0, 0.25], [0, -3.52, 0], [0.32, 0, -3.08]]}, {"site": "O", "mean": -3.41, "tensor": [[-4.73, 0, -0.22], [0, -2.88, 0], [-0.07, 0, -2.6]]}], "infrared_active_frequencies_cm-1": [83, 92, 116, 131, 188, 197, 210, 246, 390], "permittivity_that_each_adds": [3.91, 2.34, 0.79, 2.85, 0.25, 2.38, 0.04, 0.79, 0.87], "other_optical_frequencies_cm-1": [58, 80, 96, 97, 118, 148, 155, 204, 208], "highest_polar_longitudinal_frequency_cm-1": 460}, "ground_state": {"method": "r²SCAN", "program": "dft", "energy_above_hull_meV_per_atom": 0, "magnetic_order": "none"}, "notes_on_the_results": {"notes": ["The k-mesh may be coarse for the vibrations. It wasn't refined further, since a small error in their forces would change the static permittivity by under 4%.", "The least direct gap is only 1.14 eV in r²SCAN, whose gaps are usually too narrow, so the electronic permittivity and the figures that grow with it may be too large. In our tests r²SCAN's ε∞ was 7% above measurement in GaAs, but 29% in Cu₂O, whose band edge has d states.", "Of the 14.2 that the ions add to the mean permittivity, 3.91 comes from the vibration at 83 cm⁻¹ (kinetic energy 51% Ba, 32% As and 15% Zn), 2.85 from that at 131 cm⁻¹ (62% As and 30% Zn) and 2.38 from that at 197 cm⁻¹ (45% Zn, 35% O and 20% As). The polar vibrations' mean frequency, weighted by what each adds and taken over inverse squares, is 111 cm⁻¹.", "The lowest optical vibration's kinetic energy is 99% Ba, and the highest one's 95% O.", "The structure's symmetry forbids piezoelectricity."]}, "run_times": {"this_property": ["r²SCAN DFPT Γ-point phonons, permittivity and Born charges with their ground state (7 atoms, 144 k-points, 735-point k-mesh for the density and further k-points of its own for the field's response): 2.1 min on 16 vCPUs (AMD EPYC)."]}}